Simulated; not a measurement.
{"material": "amorphous SiO₂/largely crystalline HfO₂ with an oxide layer of 50% Ca and 50% Pb", "family": "dipole layers between amorphous silica and largely crystalline hafnia", "design": {"dopant": "Ca", "codopant": "Pb", "share": 50}, "added_cations_1e14_per_cm2": {"Ca": 3.63, "Pb": 3.63}, "method": "Learned potentials made this structure. NEP89 quenched the two films, and PET-MAD relaxed them, and then, with every mass set to 25 u, melted the middle of the stack at 5000 K, held it at 3200 K for 4.5 ps, cooled it to 1400 K in 9 ps and then to 100 K, and relaxed it. r²SCAN at 500 eV (PAW, Γ point, dipole correction) then relaxed it for up to 12 steps, towards 0.12 eV/Å. Atoms tagged 0 stayed where the potentials put them, and those tagged 2 moved as one body. The undoped stacks' and crystalline oxides' values were calculated beforehand in the DFT code, with the same PAW files. A threshold shift is the vacuum step of a blank, which is the same stack with a layer of HfO₂, less this stack's.", "check_against_measurements": "This method missed its check: for six elements, differences between mean shifts were 0.32 V off, where 0.25 was allowed and predicting no change gives 0.44. That supports a large change's direction, and not its size. The other quantities are unchecked. No measured shift was compared for Ca. No measured shift was compared for Pb.", "limits": "There is no silicon channel, gate metal or fixed charge, and the layer was put at the interface by hand. The potentials have no explicit long-range electrostatics. PET-MAD's energies favour large dipoles more than r²SCAN's do, so it probably exaggerates differences between layers. The slab's free faces can set its gap. The melt's height is fixed by an assumed volume for each oxide, which the added thickness mostly repeats.", "note": "This is one small glass. Its step scatters from glass to glass by 0.6 to 1.2 V, depending on the layer, so only the mean of many is a prediction. A state's shares are as the DFT code divides it among the atoms, and another division would give other shares.", "zero_of_the_shifts": "The blank only adds HfO₂ to HfO₂, which should shift nothing, yet its vacuum step lies 0.26 ± 0.05 V from that of the stack with no layer, for an unknown cause. So the zero of these shifts is unsure by about that much, and those from the blank were mostly more negative than the measured ones.", "threshold_shift_of_all_cells_V": {"mean": -0.841, "standard_error": 0.073, "cells": 128, "mean_from_the_stack_with_no_layer": -0.576}, "r2SCAN": {"vacuum_step_hafnia_less_silica_eV": -0.079, "slab_gap_eV": 3.86, "highest_filled_state_shares": {"O": 0.95, "Si": 0.0, "Hf": 0.05, "Ca": 0.0, "Pb": 0.0}, "lowest_empty_state_shares": {"O": 0.47, "Si": 0.03, "Hf": 0.06, "Ca": 0.01, "Pb": 0.43}, "threshold_shift_V": -1.539, "largest_force_left_eV_per_angstrom": 0.067, "dopants": {"Ca": {"effective_coordination_number": 5.54, "oxygen_bond_angstrom": 2.387, "share_of_its_oxygens_on_Si": 0.41, "share_of_its_oxygens_on_Hf": 0.73}, "Pb": {"effective_coordination_number": 3.55, "oxygen_bond_angstrom": 2.413, "share_of_its_oxygens_on_Si": 0.69, "share_of_its_oxygens_on_Hf": 0.5}}, "Si_O_Si_bridges": 43, "oxygens_on_one_Si": 11, "O_O_bonds": 0}, "structure_from_the_learned_potentials": {"cell_angstrom": [10.5, 10.5, 29.0], "elements": "O O O O O O Si Si O Si Si O Si Si O O O Si O O O O O Si O Si O O O O O O Si O O Si Si Si O Si O O O O Si O O O Si O O Si Si Si O Si O O O Si O Si O O O Si O O O Si O O O Hf O Hf O O Hf O O O O O Hf Hf O O O O O O Hf O Hf O O O O Hf O O O O O O Hf Hf Hf Hf O O Hf O O O Hf Hf O O O Hf O O O Hf Hf Hf O Hf O O O Hf Hf O O Hf O O O O O Hf O O Ca O Ca O O O O Ca Pb Pb Ca O Pb Pb", "tags": "0100101101011100000011111000011001011101100101010000111000100011111111112112211222121222121121121111222111121211222221222121222221211211121121111111111111111111", "positions_angstrom": [[6.141, 8.973, 7.301], [2.118, 4.41, 10.666], [9.391, 1.949, 9.061], [10.166, 5.298, 6.255], [1.06, 7.908, 9.919], [6.963, 2.756, 8.414], [8.316, 3.218, 9.231], [1.669, 9.4, 16.211], [1.742, 6.793, 5.483], [4.546, 8.755, 10.465], [8.683, 5.002, 6.861], [8.456, 0.048, 11.116], [9.608, 5.276, 13.782], [1.678, 7.999, 11.409], [5.403, 3.307, 6.456], [3.148, 7.397, 7.66], [1.824, 9.548, 7.984], [3.17, 6.574, 6.255], [3.683, 3.306, 8.434], [4.172, 9.455, 9.05], [5.794, 9.608, 11.141], [9.717, 6.34, 14.964], [8.774, 3.911, 14.269], [3.362, 3.598, 10.028], [4.875, 7.178, 10.209], [0.199, 6.823, 6.005], [8.494, 9.266, 6.577], [4.538, 7.1, 5.527], [6.724, 8.22, 5.006], [4.169, 1.292, 13.053], [6.039, 6.423, 12.747], [7.877, 6.436, 6.64], [0.592, 8.653, 8.571], [3.414, 2.117, 10.719], [10.077, 9.801, 9.055], [8.999, 0.378, 9.551], [2.003, 4.9, 12.317], [7.339, 9.438, 11.815], [7.638, 0.006, 8.815], [7.402, 6.453, 11.775], [4.743, 5.897, 17.869], [3.407, 5.007, 6.507], [8.854, 4.558, 8.435], [2.359, 3.244, 12.888], [5.357, 8.448, 5.944], [8.648, 5.839, 12.559], [4.016, 9.436, 6.286], [3.512, 5.392, 12.946], [8.147, 7.855, 5.795], [7.968, 3.675, 6.176], [6.979, 1.038, 6.468], [7.304, 10.127, 7.289], [5.033, 5.254, 13.435], [5.46, 5.71, 9.889], [10.116, 0.316, 14.113], [4.506, 4.257, 7.422], [0.11, 7.644, 7.407], [5.345, 5.358, 8.336], [7.798, 7.955, 11.326], [3.329, 9.028, 7.735], [9.567, 7.525, 5.027], [6.842, 2.643, 6.804], [7.928, 3.212, 10.773], [1.603, 0.831, 12.385], [3.185, 8.721, 11.389], [0.925, 10.229, 13.377], [4.701, 4.417, 10.57], [7.628, 9.436, 16.408], [6.979, 5.69, 10.414], [2.902, 1.831, 12.284], [0.507, 4.748, 13.119], [0.777, 8.912, 12.437], [10.411, 3.633, 23.992], [4.986, 4.299, 16.803], [8.789, 7.892, 18.956], [10.409, 10.324, 22.467], [5.16, 9.205, 22.18], [6.896, 5.377, 20.284], [5.077, 6.312, 19.798], [5.159, 6.483, 21.98], [5.16, 3.954, 22.17], [6.908, 3.634, 23.99], [10.07, 2.216, 16.559], [8.659, 9.209, 22.174], [5.934, 0.254, 15.984], [6.91, 5.072, 22.46], [10.412, 6.44, 23.932], [10.407, 1.19, 23.944], [8.379, 2.948, 19.078], [1.659, 9.204, 22.175], [10.468, 5.568, 20.394], [7.005, 3.979, 16.455], [1.659, 7.731, 23.564], [9.189, 5.364, 17.878], [6.932, 2.963, 14.519], [8.66, 3.958, 22.178], [10.432, 0.185, 20.357], [7.628, 1.422, 15.734], [7.366, 1.747, 13.08], [7.404, 9.264, 18.523], [5.167, 1.232, 21.983], [8.66, 6.486, 21.978], [3.407, 8.88, 23.994], [7.139, 0.081, 20.18], [3.583, 7.612, 19.908], [3.38, 10.472, 20.217], [8.764, 3.561, 17.276], [1.66, 2.484, 23.569], [8.702, 6.104, 19.727], [5.159, 7.733, 23.567], [1.732, 2.183, 18.958], [5.641, 0.031, 17.873], [10.412, 5.07, 22.461], [3.41, 6.437, 23.936], [1.664, 6.481, 21.978], [10.408, 8.881, 23.991], [3.41, 10.318, 22.466], [9.336, 0.423, 16.113], [6.909, 6.44, 23.935], [6.91, 8.882, 23.993], [8.661, 1.238, 21.983], [1.685, 0.148, 19.32], [1.662, 3.951, 22.174], [1.271, 8.564, 19.045], [3.411, 3.631, 23.991], [3.411, 5.07, 22.461], [8.659, 7.736, 23.562], [5.161, 2.486, 23.565], [3.412, 1.189, 23.935], [8.796, 1.218, 19.905], [1.656, 1.231, 21.986], [6.034, 7.935, 18.992], [4.578, 3.234, 18.516], [6.91, 10.324, 22.468], [2.627, 3.896, 18.65], [0.076, 9.279, 16.382], [5.151, 2.189, 15.595], [8.66, 2.486, 23.569], [5.072, 5.515, 15.029], [2.978, 3.94, 16.59], [6.914, 1.191, 23.943], [1.614, 5.65, 18.303], [5.738, 3.845, 13.123], [1.755, 6.842, 19.893], [2.364, 10.418, 17.269], [1.98, 9.881, 14.623], [5.87, 2.184, 11.503], [2.361, 7.937, 16.28], [4.044, 8.634, 17.934], [4.991, 9.076, 15.553], [3.334, 5.056, 20.288], [8.877, 0.28, 18.15], [7.273, 9.433, 13.413], [5.07, 1.373, 19.694], [7.323, 7.711, 14.918], [2.774, 2.154, 15.282], [0.19, 6.914, 16.954], [1.684, 6.536, 11.989], [9.407, 2.3, 12.37], [3.588, 7.91, 14.318]]}, "structure_after_r2SCAN": {"cell_angstrom": [10.5, 10.5, 29.0], "elements": "O O O O O O Si Si O Si Si O Si Si O O O Si O O O O O Si O Si O O O O O O Si O O Si Si Si O Si O O O O Si O O O Si O O Si Si Si O Si O O O Si O Si O O O Si O O O Si O O O Hf O Hf O O Hf O O O O O Hf Hf O O O O O O Hf O Hf O O O O Hf O O O O O O Hf Hf Hf Hf O O Hf O O O Hf Hf O O O Hf O O O Hf Hf Hf O Hf O O O Hf Hf O O Hf O O O O O Hf O O Ca O Ca O O O O Ca Pb Pb Ca O Pb Pb", "tags": "0100101101011100000011111000011001011101100101010000111000100011111111112112211222121222121121121111222111121211222221222121222221211211121121111111111111111111", "positions_angstrom": [[6.141, 8.973, 7.301], [2.349, 4.463, 10.675], [9.391, 1.949, 9.061], [10.166, 5.298, 6.255], [1.111, 7.954, 9.933], [6.963, 2.756, 8.414], [8.324, 3.219, 9.234], [2.19, 9.66, 16.149], [1.742, 6.793, 5.483], [4.646, 8.746, 10.43], [8.683, 5.002, 6.861], [8.49, 0.138, 11.093], [9.944, 5.426, 13.661], [1.806, 8.05, 11.403], [5.403, 3.307, 6.456], [3.148, 7.397, 7.66], [1.824, 9.548, 7.984], [3.17, 6.574, 6.255], [3.683, 3.306, 8.434], [4.172, 9.455, 9.05], [5.914, 9.563, 11.093], [10.107, 6.544, 14.788], [9.109, 4.098, 14.213], [3.559, 3.601, 10.048], [4.988, 7.177, 10.176], [0.199, 6.823, 6.005], [8.494, 9.266, 6.577], [4.538, 7.1, 5.527], [6.724, 8.22, 5.006], [4.456, 1.313, 13.08], [6.359, 6.53, 12.662], [7.877, 6.436, 6.64], [0.592, 8.653, 8.571], [3.672, 2.142, 10.751], [10.077, 9.801, 9.055], [9.011, 0.394, 9.53], [2.301, 4.984, 12.306], [7.466, 9.44, 11.738], [7.638, 0.006, 8.815], [7.68, 6.512, 11.659], [5.366, 6.296, 17.782], [3.407, 5.007, 6.507], [8.854, 4.558, 8.435], [2.765, 3.367, 12.913], [5.357, 8.448, 5.944], [8.973, 5.911, 12.393], [4.016, 9.436, 6.286], [3.805, 5.576, 12.879], [8.147, 7.855, 5.795], [7.968, 3.675, 6.176], [6.979, 1.038, 6.468], [7.304, 10.127, 7.289], [5.323, 5.421, 13.379], [5.609, 5.721, 9.872], [10.436, 0.459, 14.052], [4.506, 4.257, 7.422], [0.11, 7.644, 7.407], [5.345, 5.358, 8.336], [8.042, 8.022, 11.197], [3.329, 9.028, 7.735], [9.567, 7.525, 5.027], [6.842, 2.643, 6.804], [8.007, 3.24, 10.787], [1.867, 0.961, 12.326], [3.314, 8.746, 11.37], [1.247, 10.35, 13.334], [4.929, 4.394, 10.56], [8.207, 9.745, 16.293], [7.158, 5.764, 10.313], [3.2, 1.91, 12.334], [0.814, 4.757, 13.085], [0.983, 9.02, 12.445], [11.138, 4.021, 23.899], [5.478, 4.672, 16.78], [9.451, 8.115, 18.766], [11.137, 10.712, 22.374], [5.887, 9.593, 22.087], [7.597, 5.72, 20.186], [5.762, 6.658, 19.728], [5.886, 6.871, 21.887], [5.888, 4.342, 22.077], [7.635, 4.022, 23.897], [10.69, 2.482, 16.396], [9.387, 9.597, 22.081], [6.504, 0.546, 15.952], [7.637, 5.46, 22.368], [11.139, 6.828, 23.839], [11.135, 1.578, 23.851], [8.877, 3.152, 18.874], [2.386, 9.592, 22.082], [11.188, 5.898, 20.29], [7.46, 4.361, 16.371], [2.386, 8.119, 23.471], [9.833, 5.51, 17.757], [7.259, 3.225, 14.543], [9.388, 4.347, 22.085], [11.137, 0.542, 20.278], [8.187, 1.849, 15.901], [7.636, 1.831, 13.253], [8.075, 9.552, 18.449], [5.895, 1.621, 21.89], [9.387, 6.874, 21.885], [4.134, 9.268, 23.901], [7.859, 0.37, 20.105], [4.285, 7.973, 19.863], [4.089, 10.892, 20.085], [9.26, 3.76, 17.068], [2.387, 2.873, 23.476], [9.411, 6.348, 19.583], [5.886, 8.121, 23.474], [2.246, 2.551, 18.846], [6.291, 0.34, 17.836], [11.139, 5.458, 22.368], [4.138, 6.825, 23.843], [2.391, 6.869, 21.885], [11.135, 9.269, 23.898], [4.137, 10.706, 22.373], [9.88, 0.689, 16.072], [7.636, 6.828, 23.842], [7.637, 9.27, 23.9], [9.388, 1.626, 21.89], [2.364, 0.528, 19.242], [2.389, 4.34, 22.081], [2.017, 8.978, 18.96], [4.138, 4.019, 23.898], [4.138, 5.458, 22.368], [9.386, 8.124, 23.47], [5.888, 2.874, 23.472], [4.14, 1.577, 23.842], [9.478, 1.531, 19.811], [2.383, 1.62, 21.893], [6.696, 8.257, 18.889], [5.115, 3.613, 18.492], [7.637, 10.712, 22.375], [3.165, 4.266, 18.653], [0.606, 9.512, 16.34], [5.614, 2.408, 15.615], [9.387, 2.874, 23.476], [5.405, 5.768, 14.951], [3.467, 4.259, 16.603], [7.641, 1.579, 23.85], [2.272, 6.07, 18.22], [6.017, 3.99, 13.128], [2.446, 7.244, 19.816], [2.906, 10.764, 17.112], [2.377, 10.09, 14.523], [6.089, 2.205, 11.642], [2.929, 8.224, 16.197], [4.652, 8.978, 17.893], [5.542, 9.342, 15.59], [4.004, 5.444, 20.209], [9.579, 0.512, 18.099], [7.434, 9.457, 13.329], [5.818, 1.764, 19.609], [7.697, 7.912, 14.945], [3.105, 2.419, 15.436], [0.766, 7.082, 16.758], [1.855, 6.592, 11.978], [9.619, 2.369, 12.367], [4.162, 8.267, 14.243]]}, "run_times": ["melt and quench of 2 cells with the learned potential PET-MAD, 64 runs (160 atoms): 2,418 to 5,605 s each on 4 vCPUs (AMD EPYC, Intel Xeon).", "r²SCAN relaxation, 128 runs (160 atoms): 101 to 1,026 s each on 16 vCPUs (AMD EPYC, Intel Xeon).", "HSE06 single point, 4 runs (160 atoms): 413 to 654 s each on 16 vCPUs (AMD EPYC)."]}